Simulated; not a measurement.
{"formula": "CaMgPd2Ge2", "space_group": "P-3m1", "property": "electric field gradients and quadrupole couplings", "method": {"name": "r²SCAN", "program": "our DFT code", "known_error": "In our tests on 74 crystals, 83 quadrupole couplings of various elements lay typically 10% from the measured ones, and within 25% four times in five, though small ones can be far off."}, "notes": ["The gradients are for atoms at rest. Vzz is the tensor's principal value of largest size. A coupling is the size of eQVzz/h, for the isotope's tabulated quadrupole moment Q (Stone, IAEA, INDC(NDS)-0833, 2021).", "The gradient at Pd is what is left of large parts that cancel. In our repeats of gradients over 0.3 × 10²¹ V/m² that passed our other checks, our DFT code's and VASP's sizes differed by over a quarter at 3 of 36 sites of Pd and 12 of 55 of Pt."], "caution": "Some of these results are doubtful; see the notes after them.", "structure": {"cell": {"a": 4.331, "c": 6.988}, "sites": [["Ca", "1a", 0, 0, 0], ["Mg", "1b", 0, 0, 0.5], ["Pd", "2d", "1/3", "2/3", 0.331], ["Ge", "2d", "1/3", "2/3", 0.7191]], "relaxed_in": "r²SCAN", "starting_structure": "a calculated one from the Alexandria database"}, "values": {"sites": {"Ca": {"Vzz_1e21_V_per_m2": -0.69, "asymmetry": 0.0, "isotope": "43Ca", "quadrupole_coupling_size_MHz": 0.684, "highest_NQR_line_MHz": 0.147}, "Mg": {"Vzz_1e21_V_per_m2": 1.13, "asymmetry": 0.0, "Vzz_axis": "along c", "isotope": "25Mg", "quadrupole_coupling_size_MHz": 5.43, "highest_NQR_line_MHz": 1.63}, "Pd": {"Vzz_1e21_V_per_m2": 3.54, "asymmetry": 0.0, "isotope": "105Pd", "quadrupole_coupling_size_MHz": 56.4, "highest_NQR_line_MHz": 16.9}, "Ge": {"Vzz_1e21_V_per_m2": 7.41, "asymmetry": 0.0, "isotope": "73Ge", "quadrupole_coupling_size_MHz": 35.1, "highest_NQR_line_MHz": 5.85}}}, "ground_state": {"method": "r²SCAN", "program": "our DFT code", "energy_above_hull_meV_per_atom": 10, "magnetic_order": "none"}, "notes_on_the_results": {"notes": ["At Ca, Pd and Ge, a coarser mesh of k-points may change the gradient by up to a quarter, or by 0.04 × 10²¹ V/m² where it is small."]}, "run_times": {"this_property": ["Our DFT code, r²SCAN single point with electric field gradients (6 atoms, 3,600 k-points): 13 s on 16 vCPUs (AMD EPYC).", "Our DFT code, r²SCAN single point with electric field gradients (6 atoms, 2,025 k-points): 26 s on 4 vCPUs (AMD EPYC).", "Together these used 5.2 vCPU-minutes."]}}